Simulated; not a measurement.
{"formula": "FeAl", "space_group": "P4/mmm", "property": "the thermal expansion, the Grüneisen parameter, and the volume and bulk modulus when warm", "method": {"name": "quasi-harmonic phonons, starting from the crystal as relaxed in r²SCAN", "program": "The DFT code; the learned potential PET-OMat", "settings": {"functional": "PBEsol", "axes": false}, "run_in": "PBEsol", "in_general": "Phonons at a few wavevectors are calculated with the crystal pulled and pushed, after relaxing it in the chosen functional. Grüneisen's relation gives the expansion, at the volume of 0 K. Further anharmonicity and magnetic disorder are left out. For 50 simple crystals at 300 K, PBEsol and r²SCAN were typically 5–10% off measurement, and one time in ten a quarter off (Adachi, 2009; Corruccini and Gniewek, 1961; others). The DFT code gives the forces and stresses. Our own scripts take the compliance and the phonons by finite differences, and sum over the modes. Learned potentials, on structures that they relaxed, usually guide the choice of wavevectors and swelling."}, "values": {"mean_linear_thermal_expansion_at_300_K_by_PBEsol_in_10⁻⁶/K": null, "mean_linear_thermal_expansion_from_300_to_1000_K_by_PBEsol_in_10⁻⁶/K": null, "mean_Grüneisen_parameter_at_300_K_by_PBEsol": null, "thermal_pressure_coefficient_at_300_K_by_PBEsol_in_MPa/K": null, "Reuss_bulk_modulus_at_300_K_by_PBEsol_in_GPa": null, "heat_capacity_at_constant_pressure_at_300_K_by_PBEsol_in_J/(K·mol_of_atoms)": null, "volume_at_300_K_with_vibrations_by_PBEsol_in_Å³_per_atom": null, "mean_linear_thermal_expansion_at_300_K_in_the_full_quasi-harmonic_approximation_by_PBEsol_in_10⁻⁶/K": null, "share_of_the_positive_part_of_the_expansion_at_300_K_that_modes_with_a_negative_Grüneisen_parameter_cancel_by_PBEsol_in_%": null}, "structure": {"cell": {"a": 3.052, "c": 2.711}, "sites": [["Fe", "1a", 0, 0, 0], ["Al", "1d", 0.5, 0.5, 0.5]], "relaxed_in": "r²SCAN", "starting_structure": "a measured one from the Crystallography Open Database"}, "notes_on_the_results": {"notes": ["Thermal expansion, quasi-harmonic to first order, in the DFT code with PBEsol, after relaxing the crystal again in that method, to 11.59 Å³ per atom (8% less than in r²SCAN). Its largest moment there is 0.93 μB, where r²SCAN gave 2.27. The expansion isn't settled, since in at least one of its runs a moment ended 0.3 μB from its value in the relaxed crystal, because either the moments are delicate or that run settled in another magnetic state.", "Structure in PBEsol: {\"group\": \"P4/mmm\", \"cell\": {\"a\": 2.904, \"c\": 2.75}, \"sites\": [[\"Fe\", \"1a\", 0, 0, 0], [\"Al\", \"1d\", 0.5, 0.5, 0.5]]} Neighbours: Fe has 8 Al at 2.47 Å and 6 Fe (2 at 2.75 and 4 at 2.90 Å). Al has 8 Fe at 2.47 Å and 6 Al (2 at 2.75 and 4 at 2.90 Å)."]}, "run_times": {"this_calculation": ["PBEsol single point, 9 runs (4 atoms, spin-polarised): from 1 s (180 k-points) to 9 s (4,608 k-points) on 4 vCPUs (AMD EPYC), summing to 65 s.", "PBEsol single point, 4 runs (12 atoms, 180 k-points, spin-polarised): 31 to 42 s each on 16 vCPUs (Intel Xeon), summing to 2.4 min.", "PBEsol relaxation, 2 runs (4 atoms, 720 k-points, spin-polarised, 7 steps): 11 to 12 s each on 4 vCPUs (AMD EPYC).", "PBEsol relaxation (4 atoms, 4,352 k-points, spin-polarised, 6 steps): 8 s on 16 vCPUs (AMD EPYC).", "The learned potential PET-OMat, relaxation, and quasi-harmonic phonons in supercells (2-atom unit cell): 30 s on 4 vCPUs (AMD EPYC).", "Together these used 48 vCPU-minutes."]}}